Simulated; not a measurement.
{"formula": "RbCeBe2Cl8", "space_group": "R-3", "property": "magnetic ground state among collinear orders", "method": {"name": "r²SCAN+U (U = 1 eV on Ce)", "program": "dft", "known_error": "On oxides and halides of Ce and uranium we have tested it on only two measured magnets, which are too few to give its error."}, "notes": ["The moments are spins alone, and a site's is that within a sphere whose radius is about 0.4 of its atom's shortest bond.", "The electrons with a U may settle in several states, and this is the lowest that a search found in this cell. The moment on Ce is the spin alone, without the orbital moment, which opposes the spin and is usually larger.", "In our tests on UO₂, CeO₂ and CeF₃, the gap in r²SCAN+U was about 1 to 3 eV too narrow (against the measured gaps in Chen and Kaltsoyannis, J. Phys. Chem. C 126, 11426, 2022; Lukens et al., Chemical Science, 2023; and Itoh et al., Journal of Luminescence, 2009)."], "caution": "Some of these results are doubtful; see the notes after them.", "structure": {"cell": {"a": 6.263, "c": 27.851}, "sites": [["Rb", "3a", 0, 0, 0], ["Ce", "3b", 0, 0, 0.5], ["Be", "6c", 0, 0, 0.2532], ["Cl", "6c", 0, 0, 0.3225], ["Cl", "18f", 0.0159, 0.3156, 0.774]], "relaxed_in": "r²SCAN+U (U = 1 eV on Ce)", "starting_structure": "a calculated one from the Alexandria database"}, "values": {"magnetic_order": "ferromagnetic", "kind_of_order_is_decided_in_this_method": false, "net_moment_μB_per_formula_unit": 1.0, "magnetisation_T": 0.037, "site_moments_μB": {"Ce": 1.0}}, "ground_state": {"method": "r²SCAN+U", "program": "dft", "energy_above_hull_meV_per_atom": 46}, "notes_on_the_results": {"notes": ["The lowest orders that were compared lie within 1 meV per magnetic atom of each other, so in this method the crystal would order only below about 10 K, if at all, unless other pairs of spins couple more strongly.", "The magnetic order is undecided, since the lowest states are too close to rank with confidence. One of them has opposed spins and no net moment, and the values are for another.", "This is the lowest state found from five collinear starts. With the full k-points, and relaxed only where that promised a gain, the best other state, in which the share of Ce–Ce pairs that are opposed is none at 6.26 Å and all at 9.96 Å, lies within 0.1 meV per Ce of it."]}}